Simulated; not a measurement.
{"formula": "Zr5Mn4Rh", "space_group": "P4/mmm", "property": "relaxed structure and formation energy", "method": {"name": "r²SCAN", "program": "dft", "known_error": "On magnetic metals in our tests, it missed measured formation enthalpies by 0.08 eV per atom and volumes by 2% on average. Its competing phases and elements may have used any of our builds. Put on one zero, their energies agreed within 0.13 meV per atom in nine of ten, but about one magnetic run in fifty ended in another state."}, "notes": ["A learned potential took the relaxation's first steps, and DFT finished it. No distortion of lower symmetry was looked for, except any that an order of spins or orbitals brings, so the crystal may be unstable against one.", "The hull is built from a list of measured and predicted phases of these elements, in the same method. Most of those were relaxed by a learned potential and then loosely by DFT, which in a few left the potential's cell as it was.", "In our tests the cohesive energies of 22 transition metals missed by 0.4 eV per atom on average, and a compound carries its elements' errors in proportion.", "The states at the Fermi level are averaged over about 0.1 eV.", "A label such as Zr1 counts that element's sites, in the structure's order.", "The formation energy is relative to ω-Zr (lower in r²SCAN than its usual form), antiferromagnetic δ-Mn (lower in r²SCAN than its usual form) and fcc Rh.", "Our list of phases has no other structure of this formula, so none was compared.", "r²SCAN can give a metal moments that are too large, or that the real one lacks, and can choose the wrong order.", "r²SCAN's large moments on Mn made several metals' volumes over 5% too large in our tests."], "caution": "Some of these results are doubtful; see the notes after them.", "structure": {"cell": {"a": 3.235, "c": 17.837}, "sites": [["Zr", "1a", 0, 0, 0], ["Zr", "2g", 0, 0, 0.2057], ["Zr", "2g", 0, 0, 0.4064], ["Mn", "2h", 0.5, 0.5, 0.1015], ["Mn", "2h", 0.5, 0.5, 0.3093], ["Rh", "1d", 0.5, 0.5, 0.5]], "relaxed_in": "r²SCAN", "before_relaxation": {"source": "a guess, made by putting other elements into a known structure and scaling its cell", "space_group": "P4/mmm", "cell": {"a": 3.192, "c": 16.066}, "sites": [["Zr", "1a", 0, 0, 0], ["Zr", "2g", 0, 0, 0.1984], ["Zr", "2g", 0, 0, 0.3906], ["Mn", "2h", 0.5, 0.5, 0.0981], ["Mn", "2h", 0.5, 0.5, 0.2974], ["Rh", "1d", 0.5, 0.5, 0.5]]}}, "values": {"formation_energy_eV_per_atom": -0.174, "energy_above_hull_meV_per_atom": 106, "cohesive_energy_eV_per_atom": 4.85, "band_gap_eV": 0.0, "states_at_fermi_level_per_eV_per_atom": 0.92, "unenhanced_sommerfeld_coefficient_mJ_per_K2_per_mol_of_atoms": 2.16, "density_g_per_cm3": 6.93, "volume_Å3_per_atom": 18.66, "magnetic_order": "antiferromagnetic", "kind_of_order_is_decided_in_this_method": false, "net_moment_μB_per_formula_unit": 0.0, "dimensions_of_bonding": 3, "is_polar": false, "nearest_neighbours_Å": {"Zr–Rh": 2.83, "Zr–Mn": 2.87}, "neighbours": {"Zr1": "8 Mn at 2.92 Å and 6 Zr (4 at 3.23 and 2 at 3.67 Å)", "Zr2": "8 Mn (4 at 2.94 and 4 at 2.95 Å) and 6 Zr (4 at 3.23, 1 at 3.58 and 1 at 3.67 Å)", "Zr3": "4 Rh at 2.83 Å, 4 Mn at 2.87 Å and 6 Zr (4 at 3.23, 1 at 3.34 and 1 at 3.58 Å)", "Mn1": "8 Zr (4 at 2.92 and 4 at 2.95 Å) and 4 Mn at 3.23 Å", "Mn2": "8 Zr (4 at 2.87 and 4 at 2.94 Å) and 4 Mn at 3.23 Å", "Rh": "8 Zr at 2.83 Å and 4 Rh at 3.23 Å"}, "shortest_distances_of_other_pairs_Å": {"Mn–Rh": 3.4}, "lowest_mixture_of_other_formulas": [{"formula": "ZrMn2", "space_group": "P6_3/mmc", "share_of_atoms": 0.6, "formation_energy_eV_per_atom": -0.171, "structure_is_from": "the Materials Project"}, {"formula": "Zr7Rh3", "space_group": "P6_3mc", "share_of_atoms": 0.333, "formation_energy_eV_per_atom": -0.532, "structure_is_from": "Alexandria"}, {"formula": "Zr", "share_of_atoms": 0.067}], "energy_above_that_mixture_meV_per_atom": 106}, "notes_on_the_results": {"notes": ["The magnetic order is undecided, since the lowest states are too close to rank with confidence."]}, "run_times": {"relaxation_and_ground_state": ["The learned potential PET-OMat, first guess at the structure, which DFT may not use (10 atoms): 7 s on 4 vCPUs (AMD EPYC).", "r²SCAN single point, 3 runs (10 atoms, spin-polarised): from 22 s (50 k-points) to 56 s (288 k-points, light settings) on 4 vCPUs (AMD EPYC), summing to 2.2 min.", "r²SCAN single point (20 atoms, 144 k-points, spin-polarised, light settings): 37 s on 16 vCPUs (AMD EPYC).", "r²SCAN relaxation, 6 runs (spin-polarised): from 13 s (10 atoms, 256 k-points, 2 steps) to 91 s (20 atoms, 120 k-points, 11 steps) on 16 vCPUs (AMD EPYC), summing to 4.4 min.", "r²SCAN single point, 10 runs (10 atoms, spin-polarised, light settings): from 21 s to 46 s (both of those: 288 k-points) on 4 vCPUs (AMD EPYC), summing to 5.0 min.", "r²SCAN single point, 25 runs (spin-polarised): from 8 s (20 atoms, 144 k-points, light settings) to 55 s (40 atoms, 108 k-points, light settings) on 16 vCPUs (AMD EPYC), summing to 8.8 min.", "r²SCAN single point with band energies (20 atoms, 242 k-points, bands at 108 k-points, spin-polarised): 65 s on 16 vCPUs (AMD EPYC).", "Together these used 4.5 vCPU-hours."]}}